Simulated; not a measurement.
{"formula": "CuTe", "space_group": "Pmmn", "property": "relaxed structure and ground state", "method": {"name": "OFR2", "program": "VASP 6.6.1", "in_general": "The crystal is relaxed with density functional theory in VASP, a plane-wave PAW code, using OFR2, a meta-GGA functional that takes the density's Laplacian in place of the orbitals' kinetic energy, with spin. DFT starts from a learned potential's guess (PET-MAD or PET-OMat) where that lies near the starting structure, and from the starting structure too where the guess goes far. A few collinear magnetic orders are tried wherever a moment survives, and the relaxation keeps the starting symmetry unless such an order lowers it. All this is at 0 K, for perfectly ordered crystals, without zero-point energy, spin–orbit coupling, a Hubbard U or long-range dispersion forces. VASP gives the energies, forces and stresses, and our own optimiser moves the atoms and the cell, with the stress corrected for the finite cutoff. In our tests 14 of 17 magnets with up to four atoms gave a result, for 4 to 38 core-hours each, and most larger ones hadn't after three hours on 16 CPUs. Its stress missed its energy's slope by enough to move the volumes of elemental H, Mn and Fe by 4 to 5%, and its forces on Zr were noisy by up to 0.08 eV/Å. Two elements that it doesn't take here converged in it to energies that seem too low by over 0.1 eV per atom, and a compound could do the same.", "caveats": ["In our tests this functional took one or more elements, which it isn't run on, to energies that seem too low by over 0.1 eV per atom. A compound could do the same."]}, "values": {"volume_Å3_per_atom": 23.0, "density_g_per_cm3": 6.9, "formation_energy_eV_per_atom": -0.059, "band_gap_eV": 0.0, "magnetic_order": "none"}, "structure": {"origin_choice": 2, "cell": {"a": 3.304, "b": 3.925, "c": 7.093}, "sites": [["Cu", "2a", 0.25, 0.25, 0.0295], ["Te", "2b", 0.25, 0.75, 0.2648]], "relaxed_in": "OFR2", "starting_structure": "a measured one from the Crystallography Open Database", "before_relaxation": {"space_group": "Pmmn", "origin_choice": 2, "cell": {"a": 3.155, "b": 4.092, "c": 6.956}, "sites": [["Cu", "2a", 0.25, 0.25, 0.0473], ["Te", "2b", 0.25, 0.75, 0.2787]]}}, "measured": ["Measured at an unlisted temperature: a = 3.155 Å, b = 4.092 Å and c = 6.956 Å (Pertlik, Mineralogy and Petrology 71, 149, 2001; COD 1526237). The relaxed volume is 2.4% larger. In the measured cell, the relaxed fractional coordinates put every atom within 0.13 Å of its measured place. One Te atom's 2 nearest Te in the measured crystal lie at a mean of 3.15 Å, and in the relaxed one the same atoms lie at a mean of 3.30 Å. One Cu atom's 4 nearest Te in the measured crystal lie at a mean of 2.68 Å, and in the relaxed one the same atoms lie at a mean of 2.62 Å. Either the calculation or the measurement may be at fault, since published coordinates are often much less sure than the cell."], "notes_on_the_results": {"notes": ["Relaxed CuTe: space group Pmmn, 4 atoms in the primitive cell, 23.00 Å³ per atom, 6.90 g/cm³", "Neighbours: Cu has 4 Te (2 at 2.58 and 2 at 2.66 Å) and 4 Cu at 2.60 Å. Te has 4 Cu (2 at 2.58 and 2 at 2.66 Å).", "The strongest bonds, judged by their lengths, form layers, and the shortest contact between those is Te–Te at 4.21 Å.", "Formation energy: −0.059 eV per atom, from fcc Cu (space group Fm-3m) and trigonal Te (space group P3_121).", "Magnetism: no moments. No lower state came from starting with parallel spins.", "Band gap (OFR2): none, so it is a metal. The density of states at the Fermi level, averaged over about 0.1 eV, is 0.37 per eV per atom."]}, "run_times": {"this_calculation": ["VASP, OFR2 single point, 3 runs (4 atoms, light settings): from 38 s (48 k-points, spin-polarised) to 54 s (252 k-points) on 4 vCPUs, summing to 2.3 min.", "The learned potential PET-OMat, finite-difference Hessian to precondition DFT's relaxation, 2 runs (4 atoms): 8 to 10 s each on 4 vCPUs (AMD EPYC).", "VASP, OFR2 relaxation, 2 runs (4 atoms): 4.6 min (210 k-points, 7 steps) and 4.6 min (1,120 k-points, 4 steps) on 16 vCPUs (AMD EPYC).", "VASP, OFR2 single point with band energies (4 atoms, 448 k-points, bands at 240 k-points): 91 s on 16 vCPUs (AMD EPYC).", "Together these used 3.0 vCPU-hours."]}}